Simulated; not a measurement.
{"formula": "ZrTiN2", "space_group": "I4_1/amd", "property": "electric field gradients and quadrupole couplings", "method": {"name": "r²SCAN", "program": "dft", "known_error": "In our tests on 74 crystals, 83 quadrupole couplings of various elements lay typically 10% from the measured ones, and within 25% four times in five, though small ones can be far off."}, "notes": ["The gradients are for atoms at rest. Vzz is the tensor's principal value of largest size. A coupling is the size of eQVzz/h, for the isotope's tabulated quadrupole moment Q (Stone, IAEA, INDC(NDS)-0833, 2021)."], "caution": "Some of these results are doubtful; see the notes after them.", "structure": {"origin_choice": 2, "cell": {"a": 4.443, "c": 8.814}, "sites": [["Zr", "4a", 0, 0.75, 0.125], ["Ti", "4b", 0, 0.25, 0.375], ["N", "8e", 0, 0.25, 0.1305]], "relaxed_in": "r²SCAN", "starting_structure": "a calculated one from the Alexandria database"}, "values": {"sites": {"Zr": {"Vzz_1e21_V_per_m2": 2.55, "asymmetry": 0.0, "isotope": "91Zr", "quadrupole_coupling_size_MHz": 10.9, "highest_NQR_line_MHz": 3.26}, "Ti": {"Vzz_1e21_V_per_m2": -2.1, "asymmetry": 0.0, "isotope": "49Ti", "quadrupole_coupling_size_MHz": 12.6, "highest_NQR_line_MHz": 2.69}, "N": {"Vzz_1e21_V_per_m2": 1.45, "asymmetry": 0.76, "Vzz_axis": "at right angles to c (towards a neighbouring Ti)", "isotope": "14N", "quadrupole_coupling_size_MHz": 0.717, "highest_NQR_line_MHz": 0.675}}}, "ground_state": {"method": "r²SCAN", "program": "dft", "energy_above_hull_meV_per_atom": 76, "magnetic_order": "none"}, "notes_on_the_results": {"notes": ["By Löwdin's projections, N's p orbital along the axis of Vzz holds 1.41 electrons, and the two across it 1.44 each on average. These counts move charge from anions to cations, so they compare only between sites with like neighbours, and to about 0.03 electron. In our tests an imbalance of under 0.2 electron followed the gradient poorly.", "At Zr and Ti, a coarser mesh of k-points may change the gradient by up to a quarter, or by 0.04 × 10²¹ V/m² where it is small.", "The remaining notes are on the crystal's structure and ground state.", "Another structure of this formula, one from the Materials Project in space group R-3m, lies 15 meV per atom below the crystal."]}, "run_times": {"this_property": ["r²SCAN single point with electric field gradients (8 atoms, 4,800 k-points): 9 s on 16 vCPUs (AMD EPYC).", "r²SCAN single point with electric field gradients (8 atoms, 2,000 k-points): 14 s on 4 vCPUs (AMD EPYC).", "r²SCAN single point (8 atoms, 1,024 k-points): 10 s on 4 vCPUs (AMD EPYC).", "Together these used 4.0 vCPU-minutes."]}}